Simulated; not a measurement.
{"material": "amorphous SiO₂/largely crystalline HfO₂ with an oxide layer of 50% Ce and 50% Sr", "family": "dipole layers between amorphous silica and largely crystalline hafnia", "design": {"dopant": "Sr", "codopant": "Ce", "share": 50}, "added_cations_1e14_per_cm2": {"Ce": 3.63, "Sr": 3.63}, "method": "Learned potentials made this structure. NEP89 quenched the two films, and PET-MAD relaxed them, and then, with every mass set to 25 u, melted the middle of the stack at 5000 K, held it at 3200 K for 4.5 ps, cooled it to 1400 K in 9 ps and then to 100 K, and relaxed it. r²SCAN at 500 eV (PAW, Γ point, dipole correction) then relaxed it for up to 12 steps, towards 0.12 eV/Å. Atoms tagged 0 stayed where the potentials put them, and those tagged 2 moved as one body. The undoped stacks' and crystalline oxides' values were calculated beforehand in the DFT code, with the same PAW files. A threshold shift is the vacuum step of a blank, which is the same stack with a layer of HfO₂, less this stack's.", "check_against_measurements": "This method missed its check: for six elements, differences between mean shifts were 0.32 V off, where 0.25 was allowed and predicting no change gives 0.44. That supports a large change's direction, and not its size. The other quantities are unchecked. No measured shift was compared for Ce. Measured with Sr alone, in other stacks: the most negative of five caps of unknown dose (Kirsch et al., Applied Physics Letters, 2008), whose shifts were 0.25 to 0.6 V in size (Sivasubramani et al., VLSI Symposium 2007).", "limits": "There is no silicon channel, gate metal or fixed charge, and the layer was put at the interface by hand. The potentials have no explicit long-range electrostatics. PET-MAD's energies favour large dipoles more than r²SCAN's do, so it probably exaggerates differences between layers. The slab's free faces can set its gap. The melt's height is fixed by an assumed volume for each oxide, which the added thickness mostly repeats.", "note": "This is one small glass. Its step scatters from glass to glass by 0.6 to 1.2 V, depending on the layer, so only the mean of many is a prediction. A state's shares are as the DFT code divides it among the atoms, and another division would give other shares.", "zero_of_the_shifts": "The blank only adds HfO₂ to HfO₂, which should shift nothing, yet its vacuum step lies 0.26 ± 0.05 V from that of the stack with no layer, for an unknown cause. So the zero of these shifts is unsure by about that much, and those from the blank were mostly more negative than the measured ones.", "threshold_shift_of_all_cells_V": {"mean": -0.709, "standard_error": 0.071, "cells": 123, "mean_from_the_stack_with_no_layer": -0.44}, "r2SCAN": {"vacuum_step_hafnia_less_silica_eV": -1.978, "slab_gap_eV": 0.751, "highest_filled_state_shares": {"Si": 0.02, "O": 0.91, "Hf": 0.0, "Ce": 0.06, "Sr": 0.01}, "lowest_empty_state_shares": {"Si": 0.0, "O": 0.05, "Hf": 0.0, "Ce": 0.95, "Sr": 0.0}, "threshold_shift_V": 0.2, "largest_force_left_eV_per_angstrom": 0.077, "dopants": {"Ce": {"effective_coordination_number": 4.91, "oxygen_bond_angstrom": 2.203, "share_of_its_oxygens_on_Si": 0.53, "share_of_its_oxygens_on_Hf": 0.37}, "Sr": {"effective_coordination_number": 4.73, "oxygen_bond_angstrom": 2.529, "share_of_its_oxygens_on_Si": 0.65, "share_of_its_oxygens_on_Hf": 0.53}}, "Si_O_Si_bridges": 41, "oxygens_on_one_Si": 15, "O_O_bonds": 0}, "structure_from_the_learned_potentials": {"cell_angstrom": [10.5, 10.5, 29.0], "elements": "Si O O Si O O O O O O O O O O Si O O O O Si O Si O Si O O O Si O O Si O Si Si O O O O O Si O O Si Si Si Si Si O O O O O O Si Si O O O Si Si Si Si O O O O O O Si Si O O O O O Hf O O Hf Hf O O O Hf Hf O Hf O Hf O O Hf O O O O O O O O O O Hf Hf O Hf O Hf Hf Hf O O Hf O O O O O O O O Hf O O O O O O Hf O O Hf O Hf Hf O Hf O Hf Hf Hf O O O O Ce O O O Ce Sr O Sr Sr O O Ce O O O Sr O Ce O", "tags": "01100000110010110111111101010010011001101110101111100110110000110000011012222112121222122211122222122121112111112111221112112121122211112221212211111111111111111111", "positions_angstrom": [[5.218, 5.362, 7.781], [0.46, 3.551, 12.799], [8.288, 3.704, 9.12], [4.324, 3.213, 5.892], [1.137, 1.319, 5.708], [6.629, 0.207, 5.91], [0.399, 10.289, 7.862], [4.559, 6.758, 7.222], [2.928, 4.625, 9.518], [5.887, 3.882, 12.228], [2.836, 3.386, 5.25], [2.194, 7.564, 6.438], [0.585, 8.139, 9.94], [7.838, 1.337, 8.028], [1.848, 3.53, 9.085], [9.318, 6.131, 9.801], [4.456, 1.588, 6.021], [8.824, 9.071, 9.174], [4.56, 6.95, 11.906], [8.655, 1.097, 11.96], [5.658, 5.703, 9.282], [4.378, 9.858, 9.236], [3.496, 0.154, 10.327], [5.938, 2.28, 11.761], [0.028, 6.51, 5.289], [7.438, 8.221, 13.697], [10.154, 7.907, 7.443], [10.379, 6.93, 10.824], [5.563, 3.87, 5.016], [4.366, 4.037, 7.314], [0.867, 1.98, 13.199], [4.326, 9.26, 6.069], [7.028, 4.199, 5.718], [9.486, 4.748, 8.882], [7.888, 10.183, 11.95], [3.38, 8.829, 8.434], [7.637, 2.713, 5.926], [0.98, 5.857, 11.354], [4.266, 2.562, 11.124], [1.472, 2.885, 5.986], [2.821, 4.551, 12.885], [5.558, 9.085, 10.021], [3.596, 8.59, 15.233], [0.607, 7.782, 6.12], [0.805, 7.282, 14.867], [0.201, 0.11, 6.241], [8.875, 7.548, 13.617], [7.63, 2.225, 12.546], [1.299, 1.81, 14.74], [9.481, 2.776, 17.032], [2.121, 8.178, 14.694], [1.792, 2.91, 7.578], [9.182, 0.542, 5.929], [1.292, 4.959, 12.674], [7.929, 2.129, 9.44], [9.522, 5.233, 7.339], [6.519, 2.03, 10.216], [1.909, 2.2, 10.004], [10.381, 8.952, 8.675], [7.81, 1.194, 6.426], [5.103, 0.162, 6.462], [3.623, 8.076, 7.008], [0.357, 4.111, 9.326], [9.071, 1.518, 10.421], [5.194, 0.178, 8.07], [0.514, 9.245, 5.405], [6.644, 5.122, 7.013], [0.252, 3.848, 5.513], [9.777, 5.136, 5.752], [3.014, 1.572, 10.972], [2.22, 1.386, 12.411], [8.309, 4.967, 5.03], [5.22, 5.227, 14.979], [5.486, 8.452, 22.159], [5.487, 5.733, 21.975], [1.989, 6.987, 23.557], [1.988, 5.734, 21.975], [8.845, 2.472, 19.575], [9.143, 6.274, 19.926], [5.484, 1.732, 23.548], [7.236, 10.108, 20.237], [3.734, 0.439, 23.913], [3.427, 7.011, 19.363], [7.235, 9.57, 22.445], [0.236, 4.324, 22.463], [1.983, 3.207, 22.166], [3.84, 8.654, 18.114], [7.232, 2.879, 23.982], [8.982, 1.732, 23.551], [8.985, 3.21, 22.17], [4.522, 9.072, 14.035], [3.91, 3.266, 18.425], [4.004, 7.373, 16.298], [7.234, 8.134, 23.979], [1.979, 0.483, 21.962], [8.989, 5.738, 21.981], [8.982, 0.485, 21.962], [1.987, 8.454, 22.159], [0.461, 6.996, 20.032], [0.233, 2.878, 23.984], [5.484, 0.481, 21.961], [3.437, 1.604, 19.499], [3.735, 4.322, 22.455], [1.944, 0.165, 19.782], [0.232, 4.425, 20.358], [5.517, 6.001, 19.854], [3.737, 8.135, 23.978], [1.969, 5.763, 19.886], [5.806, 6.21, 16.494], [0.113, 3.338, 18.584], [7.307, 7.307, 20.094], [3.847, 4.579, 20.305], [5.486, 6.986, 23.558], [9.065, 7.572, 18.29], [3.805, 9.684, 20.268], [1.978, 4.277, 18.324], [7.232, 0.437, 23.918], [3.739, 5.69, 23.93], [5.607, 7.39, 18.338], [0.631, 1.402, 18.81], [2.003, 9.416, 18.314], [3.736, 9.57, 22.441], [5.424, 0.952, 12.646], [5.502, 9.888, 18.243], [7.236, 5.69, 23.935], [7.498, 4.954, 16.486], [8.986, 8.456, 22.167], [5.799, 2.26, 18.834], [9.111, 0.511, 19.779], [5.486, 3.206, 22.164], [0.244, 5.691, 23.938], [1.982, 1.732, 23.55], [7.153, 4.714, 20.143], [5.32, 0.569, 19.824], [7.326, 8.622, 18.451], [0.156, 9.877, 20.39], [0.237, 9.572, 22.443], [0.231, 0.437, 23.918], [8.988, 6.989, 23.563], [9.001, 6.39, 16.621], [7.235, 4.324, 22.46], [7.33, 7.613, 16.517], [3.733, 2.88, 23.979], [0.24, 8.135, 23.977], [9.333, 5.062, 18.275], [7.508, 3.47, 18.159], [10.065, 8.309, 14.52], [9.586, 7.407, 12.145], [3.758, 2.823, 16.573], [7.2, 7.656, 9.314], [7.369, 4.245, 13.994], [3.52, 9.809, 16.289], [2.902, 4.744, 15.366], [0.064, 0.493, 16.438], [0.528, 6.638, 16.319], [0.987, 5.949, 13.944], [6.037, 9.137, 12.352], [5.308, 4.865, 18.068], [8.617, 10.253, 18.023], [8.795, 6.15, 14.472], [3.813, 1.16, 14.614], [10.036, 1.104, 12.856], [4.345, 5.17, 11.222], [7.15, 7.386, 11.147]]}, "structure_after_r2SCAN": {"cell_angstrom": [10.5, 10.5, 29.0], "elements": "Si O O Si O O O O O O O O O O Si O O O O Si O Si O Si O O O Si O O Si O Si Si O O O O O Si O O Si Si Si Si Si O O O O O O Si Si O O O Si Si Si Si O O O O O O Si Si O O O O O Hf O O Hf Hf O O O Hf Hf O Hf O Hf O O Hf O O O O O O O O O O Hf Hf O Hf O Hf Hf Hf O O Hf O O O O O O O O Hf O O O O O O Hf O O Hf O Hf Hf O Hf O Hf Hf Hf O O O O Ce O O O Ce Sr O Sr Sr O O Ce O O O Sr O Ce O", "tags": "01100000110010110111111101010010011001101110101111100110110000110000011012222112121222122211122222122121112111112111221112112121122211112221212211111111111111111111", "positions_angstrom": [[5.218, 5.362, 7.781], [0.539, 3.553, 12.749], [8.301, 3.726, 9.128], [4.324, 3.213, 5.892], [1.137, 1.319, 5.708], [6.629, 0.207, 5.91], [0.399, 10.289, 7.862], [4.559, 6.758, 7.222], [2.956, 4.623, 9.525], [5.94, 3.903, 12.187], [2.836, 3.386, 5.25], [2.194, 7.564, 6.438], [0.646, 8.144, 9.902], [7.838, 1.337, 8.028], [1.884, 3.527, 9.081], [9.38, 6.128, 9.799], [4.456, 1.588, 6.021], [8.849, 9.066, 9.21], [4.656, 7.051, 11.969], [8.708, 1.108, 11.934], [5.674, 5.694, 9.276], [4.418, 9.824, 9.228], [3.572, 0.128, 10.343], [5.964, 2.293, 11.744], [0.028, 6.51, 5.289], [7.6, 8.282, 13.708], [10.154, 7.907, 7.443], [10.459, 6.94, 10.79], [5.563, 3.87, 5.016], [4.366, 4.037, 7.314], [0.938, 1.981, 13.158], [4.326, 9.26, 6.069], [7.028, 4.199, 5.718], [9.526, 4.741, 8.878], [7.958, 10.192, 11.916], [3.38, 8.829, 8.434], [7.637, 2.713, 5.926], [1.052, 5.861, 11.32], [4.316, 2.558, 11.112], [1.472, 2.885, 5.986], [2.917, 4.551, 12.825], [5.609, 9.025, 9.967], [3.767, 8.567, 15.224], [0.607, 7.782, 6.12], [0.978, 7.286, 14.794], [0.201, 0.11, 6.241], [9.03, 7.621, 13.593], [7.694, 2.238, 12.533], [1.38, 1.822, 14.698], [9.644, 2.723, 16.97], [2.34, 8.106, 14.608], [1.792, 2.91, 7.578], [9.182, 0.542, 5.929], [1.386, 4.951, 12.621], [7.958, 2.142, 9.427], [9.522, 5.233, 7.339], [6.558, 2.031, 10.21], [1.973, 2.182, 9.978], [10.381, 8.952, 8.675], [7.81, 1.194, 6.426], [5.103, 0.162, 6.462], [3.623, 8.076, 7.008], [0.383, 4.088, 9.333], [9.118, 1.545, 10.399], [5.194, 0.178, 8.07], [0.514, 9.245, 5.405], [6.644, 5.122, 7.013], [0.252, 3.848, 5.513], [9.777, 5.136, 5.752], [3.081, 1.562, 10.945], [2.273, 1.37, 12.377], [8.309, 4.967, 5.03], [5.444, 5.269, 14.894], [5.735, 8.387, 22.086], [5.736, 5.668, 21.901], [2.238, 6.923, 23.483], [2.238, 5.669, 21.901], [9.084, 2.424, 19.5], [9.364, 6.207, 19.857], [5.733, 1.667, 23.474], [7.477, 10.047, 20.173], [3.983, 0.374, 23.839], [3.685, 6.921, 19.33], [7.484, 9.505, 22.372], [0.486, 4.26, 22.389], [2.232, 3.142, 22.092], [4.06, 8.6, 18.084], [7.482, 2.814, 23.909], [9.232, 1.667, 23.477], [9.235, 3.146, 22.096], [4.712, 9.121, 14.083], [4.146, 3.212, 18.322], [4.216, 7.344, 16.266], [7.484, 8.069, 23.905], [2.228, 0.419, 21.888], [9.239, 5.674, 21.907], [9.232, 0.42, 21.888], [2.237, 8.389, 22.085], [0.694, 6.896, 19.99], [0.483, 2.814, 23.91], [5.733, 0.416, 21.887], [3.67, 1.526, 19.361], [3.985, 4.257, 22.381], [2.166, 0.102, 19.701], [0.498, 4.314, 20.284], [5.737, 5.942, 19.781], [3.987, 8.071, 23.904], [2.207, 5.682, 19.811], [6.039, 6.19, 16.439], [0.347, 3.264, 18.503], [7.527, 7.242, 20.052], [4.083, 4.495, 20.239], [5.736, 6.921, 23.484], [9.292, 7.524, 18.259], [4.053, 9.638, 20.205], [2.211, 4.212, 18.234], [7.482, 0.373, 23.844], [3.988, 5.626, 23.856], [5.834, 7.35, 18.292], [0.84, 1.319, 18.699], [2.209, 9.256, 18.351], [3.986, 9.506, 22.368], [5.49, 0.967, 12.637], [5.732, 9.849, 18.167], [7.486, 5.626, 23.862], [7.718, 4.93, 16.42], [9.236, 8.392, 22.094], [6.035, 2.219, 18.758], [9.351, 0.461, 19.701], [5.736, 3.141, 22.09], [0.493, 5.627, 23.864], [2.232, 1.667, 23.476], [7.411, 4.653, 20.048], [5.554, 0.525, 19.739], [7.548, 8.57, 18.412], [0.384, 9.829, 20.328], [0.487, 9.508, 22.37], [0.48, 0.372, 23.845], [9.238, 6.924, 23.49], [9.22, 6.365, 16.572], [7.485, 4.26, 22.386], [7.558, 7.6, 16.48], [3.983, 2.815, 23.905], [0.49, 8.07, 23.903], [9.59, 5.003, 18.197], [7.749, 3.426, 18.077], [10.272, 8.365, 14.461], [9.691, 7.456, 12.108], [4.002, 2.823, 16.462], [7.267, 7.602, 9.3], [7.528, 4.341, 13.817], [3.611, 9.76, 16.299], [3.133, 4.787, 15.261], [0.087, 0.447, 16.259], [0.725, 6.666, 16.261], [1.106, 5.938, 13.895], [6.113, 9.086, 12.318], [5.533, 4.82, 17.99], [8.821, 10.214, 17.958], [8.991, 6.214, 14.445], [3.902, 1.111, 14.54], [10.094, 1.114, 12.838], [4.428, 5.245, 11.203], [7.217, 7.307, 11.149]]}, "run_times": ["melt and quench of 2 cells with the learned potential PET-MAD, 64 runs (164 atoms): 2,319 to 6,924 s each on 4 vCPUs (AMD EPYC, Intel Xeon).", "r²SCAN relaxation, 128 runs (164 atoms): 512 to 8,379 s each on 16 vCPUs (AMD EPYC, Intel Xeon).", "HSE06 single point, 4 runs (164 atoms): 915 to 1,430 s each on 16 vCPUs (Intel Xeon)."]}